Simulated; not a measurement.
{"formula": "Tl2CeNp2Se6", "space_group": "C2/m", "property": "orbital make-up of the electronic states", "method": {"name": "r²SCAN+rVV10, with Löwdin's projections of the states", "program": "our DFT code", "known_error": "In our tests on 61 crystals, our DFT code and VASP agreed within 0.05 eV on a centre and 1 point on a share nine times in ten, but another choice of orbitals often changes a share by 10 to 60% of itself, and typically moves a centre by 0.1 eV, or by 0.3 for an early metal's d and 0.7 for a metal's p."}, "notes": ["Our DFT code projects the states on free atoms' orbitals, made orthogonal by Löwdin's method, and our own script averages over energy, so counts and shares are approximate.", "A shell's centre is the mean energy of the middle 80% of its filled states, over all its element's atoms, and its marks are the means around their 10% and 90% points. Its count includes its share of the bonds, so a formally empty shell has one too.", "Energies are from the valence-band top, and states are counted down to −12 eV, or −17 for Tl 6s, Tl 6p, Ce 5d, Np 6d and Se 4p. A shell may have gaps between its marks, so its centre is a mean and needn't be a level. Weight in a distant band can pull a mark far out, and the centre too.", "In reality the 5f states of Np are much changed by spin–orbit coupling and by correlation, which are left out, so their figures are only a rough guide.", "The shares of the highest filled and the lowest empty state are means over any states that are degenerate with them. Those within 0.3 eV can differ, since a flatter band nearby can outweigh that state.", "The rest of the states lies in shells that aren't named, such as most elements' outer s, or in no orbital, as between the atoms. Most metals' empty p shells aren't projected on, so their neighbours' counts and shares take in part of that weight.", "The d shells of Ce and Np are wide enough to take in part of the neighbours' states, so their weight in the filled states can be too high.", "These states are calculated without spin–orbit coupling, which would split Ce 4f, Se 4p and Tl 6p, and could mix or swap the make-up of the band edges.", "The remaining notes are on the crystal's structure and ground state.", "r²SCAN leaves the 4f electron of trivalent Ce at the Fermi level, which can make an insulator a metal. A partly filled 4f shell has several states in r²SCAN, and a calculation can end in one that is up to 0.1 eV per atom above the lowest.", "A partly filled 5f shell has several states in r²SCAN, and a calculation can end in one that is up to 0.1 eV per atom above the lowest, with another gap and another ranking of the magnetic orders.", "The ground state's moments on neptunium are the spins alone, without the orbital moments that spin–orbit coupling brings. The real moments on neptunium, and their order, may be quite different, or they may vanish.", "r²SCAN puts the filled 5f levels of neptunium too high and the empty ones too low, so the real gap may be much wider than r²SCAN's.", "r²SCAN+rVV10 can choose the wrong magnetic order, or give one to a crystal that really has none."], "structure": {"cell": {"a": 7.325, "b": 12.765, "c": 7.958, "beta": 107.57}, "sites": [["Tl", "4g", 0, 0.1659, 0], ["Ce", "2c", 0, 0, 0.5], ["Np", "4h", 0, 0.3343, 0.5], ["Se", "4i", 0.268, 0, 0.2911], ["Se", "8j", 0.2374, 0.1695, 0.7066]], "relaxed_in": "r²SCAN+rVV10", "starting_structure": "a calculated one from the Alexandria database"}, "values": {"filled_shells": {"Tl 6s": {"electrons_per_atom": 1.9, "centre_eV": -4.69, "lower_mark_eV": -5.9, "upper_mark_eV": -1.3}, "Tl 6p": {"electrons_per_atom": 0.9, "centre_eV": null, "lower_mark_eV": null, "upper_mark_eV": -1.9}, "Ce 5d": {"electrons_per_atom": 1.9, "centre_eV": null, "lower_mark_eV": null, "upper_mark_eV": -1.4}, "Ce 4f": {"electrons_per_atom": 1.1, "centre_eV": -0.67, "lower_mark_eV": -2.2, "upper_mark_eV": -0.1}, "Np 6d": {"electrons_per_atom": 2.1, "centre_eV": null, "lower_mark_eV": null, "upper_mark_eV": -1.7}, "Np 5f": {"electrons_per_atom": 4.1, "centre_eV": -0.68, "lower_mark_eV": -2.0, "upper_mark_eV": -0.2}, "Se 4p": {"electrons_per_atom": 4.5, "centre_eV": -2.44, "lower_mark_eV": -3.8, "upper_mark_eV": -1.4}}, "shares_within_0.3_eV_of_the_valence_band_top_percent": {"Np 5f": 57, "Ce 4f": 23, "Se 4p": 12, "Ce 5d": 3, "Np 6d": 2, "Tl 6p": 1, "the rest": 1}, "shares_within_0.3_eV_of_the_conduction_band_bottom_percent": {"Ce 4f": 69, "Np 5f": 14, "Se 4p": 11, "Np 6d": 4, "Ce 5d": 1, "Tl 6p": 1, "the rest": 1}, "shares_of_the_highest_filled_state_percent": {"Np 5f": 61, "Se 4p": 20, "Ce 5d": 7, "Ce 4f": 7, "Np 6d": 2, "Tl 6s": 2, "the rest": 2}, "shares_of_the_lowest_empty_state_percent": {"Ce 4f": 86, "Np 6d": 6, "Se 4p": 3, "Np 5f": 3, "Tl 6p": 1}, "other_spins_edge_below_the_valence_band_top_eV": 0.64, "other_spins_edge_above_the_conduction_band_bottom_eV": 0.95, "top_and_bottom_have_opposite_spins": false}, "ground_state": {"method": "r²SCAN+rVV10", "program": "our DFT code", "energy_above_hull_meV_per_atom": 43, "magnetic_order": "ferromagnetic"}, "notes_on_the_results": {"notes": ["Part of Tl 6p lies far down, among the s bands, which pull its lower mark down to −12.5 eV, and can pull its centre too, which comes out at −4.18 eV, so neither is given as a value.", "Part of Ce 5d lies far down, among the s bands, which pull its lower mark down to −11.1 eV, and can pull its centre too, which comes out at −3.36 eV, so neither is given as a value.", "Part of Np 6d lies far down, among the s bands, which pull its lower mark down to −12.5 eV, and can pull its centre too, which comes out at −3.90 eV, so neither is given as a value."]}, "run_times": {"this_property": ["Our DFT code, r²SCAN+rVV10 single point with density of states (11 atoms, 180 k-points, 648-point k-mesh for the density of states, spin-polarised): 13 min on 16 vCPUs (Intel Xeon).", "Our DFT code, r²SCAN+rVV10 single point with density of states (11 atoms, 567 k-points, 648-point k-mesh for the density of states, spin-polarised): 25 min on 32 vCPUs (Intel Xeon).", "Our DFT code, r²SCAN+rVV10 single point with density of states, with its SCF unconverged (11 atoms, 567 k-points, 648-point k-mesh for the density of states, spin-polarised): 16 min on 16 vCPUs (Intel Xeon).", "Together these used 21 vCPU-hours."]}}